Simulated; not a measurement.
{"formula": "Ag2SiP2", "space_group": "I-42d", "property": "Seebeck coefficient against doping and temperature", "of": {"carriers": "holes"}, "method": {"name": "Boltzmann equation at a constant relaxation time, on r²SCAN's bands with spin–orbit coupling", "program": "The DFT code and BoltzTraP2 26.3.1", "known_error": "In our tests on 18 doped crystals with gaps under 1 eV in r²SCAN, it missed 76 measured coefficients by 24 μV/K in the median, and nine in ten by under 100."}, "notes": ["BoltzTraP2 interpolated the bands from 119 k-points that symmetry leaves distinct, and misses further points near the edges by about 1 meV.", "The undoped values hang on the gap, and the coefficient above all on the assumption that electrons and holes have the same relaxation time. At 300 K they hold only for a perfect crystal, since a real one's defects can outnumber so few carriers.", "Each mass is that of one parabolic band with as many holes and the same conductivity or Seebeck coefficient. Those are of the holes alone, and count the undoped crystal's own among them.", "The values without an axis are for grains of all orientations side by side.", "While one sign of carrier conducts, the coefficient depends on how the relaxation time changes with energy, and not on its length. The second set of values has scattering in proportion to the density of states, which in doped crystals missed measurements by more, nearly always falling short, and sometimes had the wrong sign.", "Doping only moves the Fermi level in the static crystal's bands, which is crude at 10²¹ per cm³. Phonon drag and polarons are left out, and whether the crystal can be so doped or so heated isn't calculated."], "caution": "Some of these results are doubtful; see the notes after them.", "structure": {"cell": {"a": 6.562, "c": 8.524}, "sites": [["Ag", "8d", 0.4483, 0.25, 0.125], ["Si", "4a", 0, 0, 0], ["P", "8d", 0.8302, 0.25, 0.125]], "relaxed_in": "r²SCAN", "starting_structure": "a calculated one from the Materials Project"}, "values": {"net_doping_per_cm3": [1e+18, 1e+19, 1e+20, 1e+21], "seebeck_coefficient_microvolt_per_K": {"300 K": [331, 151, 46, null], "600 K": [233, 236, 102, 82], "900 K": [-32, 232, 167, 110]}, "seebeck_coefficient_with_scattering_by_density_of_states_microvolt_per_K": {"300 K": [275, 104, 13, null], "600 K": [196, 173, 32, -43], "900 K": [-72, 143, 61, -43]}, "seebeck_coefficient_by_axis_microvolt_per_K": {"a": {"300 K": [335, 156, 51, null], "600 K": [134, 242, 108, 82], "900 K": [-134, 189, 171, 110]}, "c": {"300 K": [327, 147, 41, null], "600 K": [363, 231, 96, 82], "900 K": [224, 284, 163, 111]}}, "conductivity_over_relaxation_time_1e18_per_ohm_m_s": {"300 K": [0.1, 0.95, 7.2, null], "600 K": [0.13, 0.85, 6.8, 38], "900 K": [0.52, 0.84, 5.9, 34]}, "conductivity_over_relaxation_time_by_axis_1e18_per_ohm_m_s": {"a": {"300 K": [0.071, 0.68, 5.7, null], "600 K": [0.11, 0.64, 5.5, 30], "900 K": [0.56, 0.7, 4.8, 27]}, "c": {"300 K": [0.16, 1.5, 10, null], "600 K": [0.16, 1.3, 9.4, 53], "900 K": [0.44, 1.1, 8.2, 46]}}, "undoped_seebeck_coefficient_microvolt_per_K": {"300 K": -132, "600 K": -97, "900 K": -88}, "undoped_seebeck_coefficient_with_scattering_by_density_of_states_microvolt_per_K": {"300 K": -27, "600 K": -84, "900 K": -114}, "undoped_seebeck_coefficient_by_axis_microvolt_per_K": {"a": {"300 K": -359, "600 K": -224, "900 K": -179}, "c": {"300 K": 440, "600 K": 253, "900 K": 184}}, "undoped_conductivity_over_relaxation_time_1e18_per_ohm_m_s": {"300 K": 0.0013, "600 K": 0.1, "900 K": 0.54}, "undoped_conductivity_over_relaxation_time_by_axis_1e18_per_ohm_m_s": {"a": {"300 K": 0.0014, "600 K": 0.11, "900 K": 0.6}, "c": {"300 K": 0.0011, "600 K": 0.08, "900 K": 0.41}}, "undoped_carriers_of_each_sign_per_cm3": {"300 K": 5600000000000000.0, "600 K": 4.6e+17, "900 K": 2.7e+18}, "fermi_level_below_the_valence_band_top_eV": {"300 K": [-0.03, 0.05, 0.23, null], "600 K": [-0.12, 0.0, 0.21, 0.49], "900 K": [-0.16, -0.06, 0.16, 0.45]}, "conductivity_mass_in_electron_masses": {"300 K": [0.28, 0.3, 0.39, null], "600 K": [0.32, 0.33, 0.42, 0.74], "900 K": [0.39, 0.39, 0.48, 0.84]}, "seebeck_mass_in_electron_masses": {"300 K": [0.28, 0.29, 0.33, null], "600 K": [0.3, 0.31, 0.4, 1.4], "900 K": [0.38, 0.39, 0.52, 1.4]}, "highest_power_factor_over_relaxation_time_1e10_W_per_m_K2_s": {"300 K": 7.8, "600 K": 26, "900 K": 41}, "doping_at_that_power_factor_per_cm3": {"300 K": 8e+20, "600 K": 1e+21, "900 K": 1e+21}, "seebeck_coefficient_at_that_power_factor_microvolt_per_K": {"300 K": 46, "600 K": 82, "900 K": 110}, "with_a_coefficient_of_at_least_100_microvolt_per_K": {"highest_power_factor_over_relaxation_time_1e10_W_per_m_K2_s": {"300 K": 2.2, "600 K": 7.2}, "doping_at_that_power_factor_per_cm3": {"300 K": 1e+19, "600 K": 1e+20}, "seebeck_coefficient_at_that_power_factor_microvolt_per_K": {"300 K": 136, "600 K": 100}}, "gap_of_these_bands_eV": 0.35}, "ground_state": {"method": "r²SCAN", "program": "dft", "energy_above_hull_meV_per_atom": 0, "magnetic_order": "none"}, "notes_on_the_results": {"notes": ["The undoped crystal's own electrons and holes change the coefficient by 10 μV/K or more up to 10¹⁸ per cm³ at 600 K and up to 10¹⁹ at 900 K, and the second set's often at heavier doping and lower temperature too. Those values, of which some even have their sign reversed, hang on the gap, and on giving electrons and holes the same relaxation time. r²SCAN usually makes a gap too narrow. HSE06 gives these bands a gap of 0.62 eV.", "The bands have a gap of 0.35 eV, against a gap of 0.36 eV without spin–orbit coupling.", "Within 0.3 eV of their top, the valence bands have maxima at Γ (one valley).", "A null Seebeck coefficient at one doping is where the Fermi level would lie over 0.5 eV beyond the gap, which wasn't calculated.", "The highest power factor is sought among the dopings of 10¹⁷ to 10²¹ per cm³ that give the coefficient the carriers' own sign, and leave the Fermi level within 0.5 eV of the gap. At 300, 600 and 900 K it is still rising at one of those limits. At 300 and 600 K its coefficient is under 100 μV/K in size, so the carriers' own conduction of heat would leave a poor thermoelectric.", "The remaining notes are on the crystal's structure and ground state.", "In r²SCAN, a gap as narrow as this crystal's is often half the real one, or less."]}, "run_times": {"this_property": ["r²SCAN+SOC single point with band energies, 4 runs (10 atoms, 5×5×5 k-mesh): from 8 s (bands at 27 k-points) to 15 s (bands at 35 k-points) on 16 vCPUs (AMD EPYC), summing to 51 s.", "BoltzTraP2, band interpolation and Boltzmann transport (10 atoms, 12 bands, 119 irreducible k-points): 8 s on 4 vCPUs (AMD EPYC).", "BoltzTraP2, band interpolation and search for valleys (10 atoms, 12 bands, 119 irreducible k-points): 7 s on 4 vCPUs (AMD EPYC).", "Together these used 15 vCPU-minutes."]}}